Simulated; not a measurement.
{"formula": "Ca6Au3N", "space_group": "P2_1/c", "property": "Bader charges", "method": {"name": "r²SCAN, with Bader's analysis of the density", "program": "our DFT code", "known_error": "In our tests on over 100 crystals, our DFT code's and VASP's mean charges of an element differed by 0.01 e in the median, and by about 0.3 e at most, in perchlorates, where our DFT code's match a calculation with all the electrons."}, "notes": ["Sites are numbered by element in the order of the structure's list, and are given only where an element's atoms differ by 0.05 e or more.", "A Bader charge is not an oxidation state: in a salt it's usually smaller, and in an alloy it also counts how the atoms share the space.", "Our own script averages the atoms' charges, and gives any maximum of the density on a bond between two like atoms of a non-metal or metalloid to those atoms.", "Electrons between the atoms, as in an electride, count as an atom's unless the density has a maximum there.", "The values leave out spin–orbit coupling."], "structure": {"cell": {"a": 6.882, "b": 7.539, "c": 11.838, "beta": 122.61}, "sites": [["Ca", "4e", 0.1538, 0.1642, 0.4472], ["Ca", "4e", 0.2854, 0.7131, 0.438], ["Ca", "4e", 0.3992, 0.0381, 0.2723], ["Au", "2a", 0, 0, 0], ["Au", "4e", 0.2023, 0.095, 0.7431], ["N", "2d", 0.5, 0, 0.5]], "relaxed_in": "r²SCAN", "starting_structure": "a calculated one from the Alexandria database"}, "values": {"mean_charges_e": {"Ca": 1.35, "Au": -1.99, "N": -2.11}, "charges_of_unlike_sites_e": {"Au1": -1.83, "Au2": -2.07}, "mean_basin_volumes_Å3": {"Ca": 15.8, "Au": 47.3, "N": 22.2}}, "ground_state": {"method": "r²SCAN", "program": "our DFT code", "energy_above_hull_meV_per_atom": 49, "magnetic_order": "none"}, "run_times": {"this_property": ["Our DFT code, r²SCAN single point with Bader charges (20 atoms, 180 k-points): 33 s on 16 vCPUs (AMD EPYC)."]}}